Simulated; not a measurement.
{"conductor": "Mo (bcc)", "boundary": "Σ7 (321)[-111] symmetric tilt boundary", "disorientation_deg": 38.2, "guest": "Si", "series": ["The resistance that guests add to the Σ7 (321)[-111] symmetric tilt boundary of Mo (bcc)", "The resistance that Si adds to conductors' grain boundaries"], "method": "Landauer transmission at zero bias between two semi-infinite perfect crystals, from plane-wave PAW DFT in our DFT code, in r²SCAN, PBEsol and LAK (the meta-GGA of Lebeda, Aschebrock and Kümmel), all on one structure. The junction's potential comes from a slab of 59 atoms, with about 15 Å or more of each crystal, k-points that span 38 Å or more, a Gaussian smearing of 0.1 eV and no search for lower electronic states. Each crystal's potential comes from a bulk run of its own. The plane waves fade out smoothly around 450 eV in r²SCAN, 300 eV in PBEsol and 570 eV in LAK. The conductance per area, G, is averaged over the electrons' energies at 300 K, with the atoms at rest, and is summed over 1,323 inequivalent k-points in r²SCAN, which the program refined. With G₁ and G₂ the perfect crystals' ballistic conductances, the specific resistance is 1/G − (1/G₁ + 1/G₂)/2, a formula that takes the arriving electrons' directions to be randomised. 1 fΩ m² is 10⁻¹⁵ Ω m². Those sizes and methods are of the cell with 5.38 guests per nm². The clean boundary has the same cutoffs, in its own repeat.", "structure_found_by": "The clean boundary is flat, ordered and at 0 K. 2,444 trials on interatomic potentials, ranked by the learned potential PET-MAD, proposed its forms. r²SCAN relaxed the best in a periodic bicrystal, whose boundaries are about 13 Å apart, and this is the lowest that ended soundly, or the simplest that ties with it. It was then set between two perfect crystals at r²SCAN's lattice, which were held at the offset of that bicrystal's grains, and r²SCAN relaxed the 20 Å between them again, in a slab with about 7 Å or more of each. At 1.08 guests per nm², a learned potential proposed the guest's sites, r²SCAN relaxed 7 of them, and the lowest sound one was taken. Each denser cell starts from that site in a smaller repeat, with no new search, so it needn't be the lowest form at its coverage, and whether it would form wasn't calculated. Every cell was relaxed as a bicrystal with guests at one of its two boundaries, whose grains could part and slide, and then between perfect crystals as the clean one was. The guests are an ordered array, and not a random one. The dilute guest had no moment over 0.1 μB, so no cell has spin.", "tests": "On 15 ordered grain boundaries in 11 conductors, 25 Å of each crystal in the slab changed the resistance by at most 0.5%. Relaxing a region about 10 Å thicker around each of those boundaries changed its resistance by at most 2%. As a second code, SIESTA with TBtrans repeated 200 of our smaller ordered boundaries in PBEsol, on the same structures and by the same formula. Of those, 95 had a guest, and 183 were drawn at random. It gave no result on 2 more. Our DFT code's whole resistance differed from SIESTA's by a median 1.3%, and by at most 20%. In seven null tests, in which the guest was the host's own atom in a shaken supercell, the resistance came within 1.5% of the clean boundary's, and our margin for a real change is twice that. Without the refined run, what the guests add in the main method moved by a median 0.2% of the clean boundary's resistance, and by at most 3%, in 51 cells of 19 cases. A null test at copper's coherent twin was then 3.6% off, so without that run the margin is 7% at a boundary that reflects under a tenth.", "lab_check": "We found no usable measurement of what a known amount of an impurity adds to a boundary's resistance. On elemental metals' clean boundaries this method missed its lab check, as in earlier studies, since real polycrystals resisted up to several times as much.", "the_dilute_site": {"about": "In r²SCAN, PBEsol and RPBE, on r²SCAN's structures, scaled to each method's lattice, at a fixed length and at 0 K. A negative energy favours the boundary over the guest's lowest site in the bulk. In 20 tests, twice the area moved such an energy by about 0.04 eV on average (3 to 6% of the mean size), and by 0.2 eV at most. The lab check above isn't of these energies.", "sort": "in place of Mo", "distance_from_the_boundary's_plane_A": 0.58, "segregation_energy_eV": {"r²SCAN": -1.01, "PBEsol": -0.92, "RPBE": -0.91}}, "by_coverage": [{"guests_per_nm2": 1.08, "guests'_spacing_along_their_rows_and_between_those_A": [9.3, 9.9], "doubts": ["Some of these results are doubtful; see the notes after them."], "results": {"r²SCAN": {"specific_resistance_fOhm_m2": 0.848, "conductance_per_fOhm_m2": 0.5928, "perfect_crystal's_ballistic_conductance_per_fOhm_m2": 1.19, "percent_of_channels_reflected": 50.3, "program's_estimate_of_the_k_sum's_error_in_the_conductance_percent": 0.7}, "PBEsol": {"specific_resistance_fOhm_m2": 0.816, "conductance_per_fOhm_m2": 0.6147, "perfect_crystal's_ballistic_conductance_per_fOhm_m2": 1.23, "percent_of_channels_reflected": 50.1, "program's_estimate_of_the_k_sum's_error_in_the_conductance_percent": 0.7}, "LAK": {"specific_resistance_fOhm_m2": 0.893, "conductance_per_fOhm_m2": 0.5664, "perfect_crystal's_ballistic_conductance_per_fOhm_m2": 1.15, "percent_of_channels_reflected": 50.6, "program's_estimate_of_the_k_sum's_error_in_the_conductance_percent": 0.7}}, "clean_boundary's_specific_resistance_fOhm_m2": {"r²SCAN": 0.767, "PBEsol": 0.738, "LAK": 0.802}, "added_resistance_fOhm_m2": {"r²SCAN": 0.082, "PBEsol": 0.077, "LAK": 0.091}, "added_as_percent_of_the_clean": {"r²SCAN": 11, "PBEsol": 10, "LAK": 11}, "agreement": "All 3 methods with a value have it raise the resistance, by 10% to 11%.", "in_r²SCAN": {"guest's_neighbours_within_1.25_times_its_shortest_bonds_A": {"Mo": [2.5, 2.52, 2.58, 2.63, 2.69, 2.7, 2.74, 2.89, 2.93, 2.99, 3.05, 3.07]}, "widening_over_the_clean_boundary_A": -0.06, "grains'_slide_from_the_start_A": 0.22, "largest_change_in_a_distance_under_3.5_A_from_the_start_A": 0.21, "guest's_Bader_charge_e": -0.61}, "notes_on_the_results": {"doubts": ["In r²SCAN and PBEsol and LAK this cell or the clean one lacks the second, refined self-consistent run, so their difference is less sure.", "In the transmission's longer slab r²SCAN leaves a force of 0.12 eV/Å on a relaxed atom."]}}, {"guests_per_nm2": 2.69, "guests'_spacing_along_their_rows_and_between_those_A": [5.5, 6.8], "doubts": ["Some of these results are doubtful; see the notes after them."], "results": {"r²SCAN": {"specific_resistance_fOhm_m2": 1.1, "conductance_per_fOhm_m2": 0.5163, "perfect_crystal's_ballistic_conductance_per_fOhm_m2": 1.19, "percent_of_channels_reflected": 56.6, "program's_estimate_of_the_k_sum's_error_in_the_conductance_percent": 0.8}, "PBEsol": {"specific_resistance_fOhm_m2": 1.03, "conductance_per_fOhm_m2": 0.5436, "perfect_crystal's_ballistic_conductance_per_fOhm_m2": 1.23, "percent_of_channels_reflected": 55.9, "program's_estimate_of_the_k_sum's_error_in_the_conductance_percent": 0.8}, "LAK": {"specific_resistance_fOhm_m2": 1.18, "conductance_per_fOhm_m2": 0.4871, "perfect_crystal's_ballistic_conductance_per_fOhm_m2": 1.14, "percent_of_channels_reflected": 57.5, "program's_estimate_of_the_k_sum's_error_in_the_conductance_percent": 0.7}}, "clean_boundary's_specific_resistance_fOhm_m2": {"r²SCAN": 0.767, "PBEsol": 0.738, "LAK": 0.802}, "added_resistance_fOhm_m2": {"r²SCAN": 0.33, "PBEsol": 0.29, "LAK": 0.378}, "added_as_percent_of_the_clean": {"r²SCAN": 43, "PBEsol": 39, "LAK": 47}, "agreement": "All 3 methods with a value have it raise the resistance, by 39% to 47%.", "in_r²SCAN": {"guest's_neighbours_within_1.25_times_its_shortest_bonds_A": {"Mo": [2.48, 2.49, 2.57, 2.58, 2.65, 2.71, 2.75, 2.89, 2.9, 2.99, 3.01, 3.04]}, "widening_over_the_clean_boundary_A": -0.15, "grains'_slide_from_the_start_A": 0.43, "largest_change_in_a_distance_under_3.5_A_from_the_start_A": 0.71, "guest's_Bader_charge_e": -0.59}, "notes_on_the_results": {"doubts": ["From its start at the searched site the grains slid by 0.4 Å, and neighbours' distances changed by up to 0.7 Å. So the boundary has changed its form, and the added resistance includes that.", "In r²SCAN and PBEsol and LAK this cell or the clean one lacks the second, refined self-consistent run, so their difference is less sure.", "In the transmission's longer slab r²SCAN leaves a force of 0.12 eV/Å on a relaxed atom."]}}, {"guests_per_nm2": 5.38, "guests'_spacing_along_their_rows_and_between_those_A": [2.7, 6.8], "doubts": ["Some of these results are doubtful; see the notes after them."], "results": {"r²SCAN": {"specific_resistance_fOhm_m2": 1.22, "conductance_per_fOhm_m2": 0.4858, "perfect_crystal's_ballistic_conductance_per_fOhm_m2": 1.19, "percent_of_channels_reflected": 59.2, "program's_estimate_of_the_k_sum's_error_in_the_conductance_percent": 0.8}, "PBEsol": {"specific_resistance_fOhm_m2": 1.14, "conductance_per_fOhm_m2": 0.5113, "perfect_crystal's_ballistic_conductance_per_fOhm_m2": 1.23, "percent_of_channels_reflected": 58.5, "program's_estimate_of_the_k_sum's_error_in_the_conductance_percent": 0.8}, "LAK": {"specific_resistance_fOhm_m2": 1.32, "conductance_per_fOhm_m2": 0.4568, "perfect_crystal's_ballistic_conductance_per_fOhm_m2": 1.15, "percent_of_channels_reflected": 60.2, "program's_estimate_of_the_k_sum's_error_in_the_conductance_percent": 0.8}}, "clean_boundary's_specific_resistance_fOhm_m2": {"r²SCAN": 0.767, "PBEsol": 0.738, "LAK": 0.802}, "added_resistance_fOhm_m2": {"r²SCAN": 0.452, "PBEsol": 0.406, "LAK": 0.515}, "added_as_percent_of_the_clean": {"r²SCAN": 59, "PBEsol": 55, "LAK": 64}, "agreement": "All 3 methods with a value have it raise the resistance, by 55% to 64%.", "in_r²SCAN": {"guest's_neighbours_within_1.25_times_its_shortest_bonds_A": {"Mo": [2.42, 2.55, 2.55, 2.57, 2.59, 2.65, 2.82, 2.9, 3.05], "Si": [2.73, 2.73]}, "widening_over_the_clean_boundary_A": -0.26, "grains'_slide_from_the_start_A": 0.6, "largest_change_in_a_distance_under_3.5_A_from_the_start_A": 0.52, "guest's_Bader_charge_e": -0.45}, "notes_on_the_results": {"doubts": ["From its start at the searched site the grains slid by 0.6 Å, and neighbours' distances changed by up to 0.5 Å. So the boundary has changed its form, and the added resistance includes that.", "In r²SCAN and PBEsol and LAK this cell or the clean one lacks the second, refined self-consistent run, so their difference is less sure.", "In the transmission's longer slab r²SCAN leaves a force of 0.11 eV/Å on a relaxed atom."]}}], "the_boundary": {"about": "In r²SCAN, for the clean boundary in the periodic bicrystal. A bond joins atoms within 3.8 Å. An atom is disturbed if its neighbours lie, as a root mean square, over a tenth of the shortest bond from their places in either grain.", "lattice_constants_A": [3.151, 3.151, 3.151], "energy_J_m2": 1.988, "excess_volume_A3_per_A2": 0.24, "repeat's_area_A2": 18.6, "the_boundary's_plane_is": "no mirror or glide plane", "disturbed_atoms_per_nm2": 32.3, "net_bonds_missing_per_nm2": 10.8, "shortest_distances_A": {"bicrystal": {"Mo–Mo": 2.5}, "bulk": {"Mo–Mo": 2.73}}}, "structure_at_5.38_guests_per_nm2": {"guest's_place_among_the_atoms_between_counted_from_0": 11, "repeat_in_the_plane_A": [[2.7287, 0.0, 0.0], [-0.9096, 6.8065, 0.0]], "lower_crystal": {"fills_the_heights_below_A": 3.262, "vectors_A": [[2.7287, 0.0, 0.0], [-0.9096, 6.8065, 0.0], [-0.9096, 2.4309, 0.8421]], "atoms_A": [["Mo", -0.018, 4.609, 6.21]]}, "atoms_between_A": [["Mo", 1.803, 4.117, 3.685], ["Mo", 0.883, 6.55, 4.517], ["Mo", 0.883, 2.169, 5.364], ["Mo", -0.026, 4.6, 6.201], ["Mo", -0.019, 0.23, 7.048], ["Mo", 1.798, 2.672, 7.911], ["Mo", 0.892, 5.085, 8.722], ["Mo", 0.888, 0.732, 9.542], ["Mo", -0.014, 3.146, 10.501], ["Mo", 1.771, 5.538, 11.152], ["Mo", 1.791, 1.192, 12.045], ["Si", 0.393, 5.837, 13.298], ["Mo", 1.443, 3.482, 13.52], ["Mo", 2.498, 0.994, 14.618], ["Mo", -0.344, 5.329, 15.546], ["Mo", 0.596, 2.912, 16.236], ["Mo", 1.513, 0.5, 17.159], ["Mo", 1.494, 4.853, 18.001], ["Mo", -0.328, 2.432, 18.803], ["Mo", 0.586, -0.002, 19.669], ["Mo", 0.584, 4.372, 20.512], ["Mo", 1.494, 1.946, 21.35], ["Mo", 1.499, 6.319, 22.188]], "upper_crystal": {"fills_the_heights_above_A": 22.611, "vectors_A": [[-2.7287, 0.0, 0.0], [0.9096, -6.8065, 0.0], [0.9096, -2.4309, 0.8421]], "atoms_A": [["Mo", 2.405, 2.433, 18.822]]}}, "run_times": ["r²SCAN relaxation between two leads, in our DFT code, 2 runs (39 atoms): 66 to 92 s each on 16 vCPUs (AMD EPYC, Intel Xeon 6975P-C).", "r²SCAN relaxation of a bicrystal and its third vector, in our DFT code, 2 runs (150 atoms): 181 to 334 s each on 32 vCPUs (AMD EPYC).", "r²SCAN relaxation between two leads, in our DFT code, 2 runs (78 to 195 atoms): 193 to 496 s each on 32 vCPUs (AMD EPYC).", "r²SCAN transmission in our DFT code, 2 runs (118 to 295 atoms): 130 to 545 s each on one H100.", "PBEsol transmission in our DFT code, 2 runs (118 to 295 atoms): 133 to 457 s each on one H100.", "LAK transmission in our DFT code, 2 runs (118 to 295 atoms): 166 to 781 s each on one H100.", "r²SCAN transmission in our DFT code, 2 runs (59 atoms): 1,336 to 2,226 s each on 16 vCPUs (Intel Xeon).", "PBEsol transmission in our DFT code, 2 runs (59 atoms): 1,383 to 1,572 s each on 16 vCPUs (AMD EPYC 9755, Intel Xeon).", "LAK transmission in our DFT code, 2 runs (59 atoms): 2,377 to 2,984 s each on 16 vCPUs (AMD EPYC 9755, Intel Xeon).", "r²SCAN relaxation of a bicrystal and its third vector, in our DFT code, 4 runs (30 to 60 atoms): 48 to 287 s each on 16 vCPUs (AMD EPYC, Intel Xeon, Intel Xeon 6975P-C)."]}